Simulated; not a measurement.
{"formula": "InSnF3", "space_group": "Cmcm", "property": "phonon spectrum", "method": {"name": "harmonic phonons by finite displacements in r²SCAN+rVV10", "program": "Our DFT code for the forces and phonopy 4.13 for the interpolation, with our own scripts for the force constants and sums", "known_error": "In our tests of r²SCAN, 11 of 136 crystals with a measured structure had an imaginary mode, and in 7 crystals whose lowest mode was at 20i to 73i cm⁻¹, VASP's lay within 9 cm⁻¹ of it."}, "notes": ["The force constants are from frozen waves at 6 distinct wavevectors, on a superlattice that is at least 8 Å across.", "The LO–TO splitting is from Born charges and ε∞ found by perturbation theory in our DFT code with r²SCAN.", "The optical frequencies at Γ are without the shift of the longitudinal modes.", "The zone's boundary is listed only where a wave doubles the cell.", "The dispersion's lines are in the reciprocal axes of the conventional cell, and run from Γ up to the wave that doubles the primitive cell. A point with * is interpolated, which is least sure for the lowest branches, and can make a real mode imaginary. At ζ = 0 the longitudinal modes have their shift for that direction. On a superlattice under 10 Å across, a low mode with * can be off by half or more, as one was in our test of HfVGe.", "A negative frequency is an imaginary one.", "Wavevectors q are in the reciprocal axes of the conventional cell. After ≡ comes the shortest equivalent one.", "The values leave out spin–orbit coupling.", "The remaining notes are on the crystal's structure and ground state.", "The gap of a halide in r²SCAN+rVV10 is typically 25 to 35% too narrow, by our tests."], "caution": "Some of these results are doubtful; see the notes after them.", "structure": {"cell": {"a": 4.329, "b": 14.129, "c": 6.049}, "sites": [["In", "4c", 0, 0.1669, 0.25], ["Sn", "4c", 0, 0.4262, 0.25], ["F", "4c", 0, 0.8889, 0.25], ["F", "8f", 0, 0.315, 0.0282]], "relaxed_in": "r²SCAN+rVV10", "starting_structure": "a calculated one from the Alexandria database"}, "values": {"has_imaginary_modes": true, "most_imaginary_frequency_cm-1": -39, "most_imaginary_at": "Γ", "highest_frequency_cm-1": 460, "optical_frequencies_at_gamma_cm-1": [-39, 40, 40, 49, 51, 60, 61, 66, 103, 107, 110, 134, 135, 141, 142, 172, 186, 213, 214, 240, 243, 258, 263, 361, 389, 406, 431], "highest_longitudinal_frequency_at_gamma_cm-1": 460, "frequencies_at_zone_boundary_cm-1": {"q = (1, 0, 0) ≡ (0, 1, 0)": [-18, 25, 27, 33, 35, 38, 44, 54, 64, 67, 84, 103, 108, 108, 115, 130, 141, 146, 172, 188, 203, 213, 246, 253, 269, 309, 367, 384, 446, 450], "q = (0, 0, 1/2)": [28, 28, 40, 40, 48, 48, 53, 53, 65, 65, 106, 106, 130, 130, 137, 137, 162, 162, 175, 175, 199, 199, 242, 242, 268, 268, 402, 402, 408, 408], "q = (1/2, 1/2, 1/2)": [37, 37, 55, 55, 61, 61, 64, 64, 76, 76, 86, 86, 92, 92, 122, 122, 152, 152, 213, 213, 248, 248, 253, 253, 341, 341, 377, 377, 423, 423], "q = (1, 0, 1/2) ≡ (0, 1, 1/2)": [40, 40, 46, 46, 48, 48, 53, 53, 63, 63, 108, 108, 133, 133, 138, 138, 164, 164, 171, 171, 183, 183, 253, 253, 270, 270, 379, 379, 437, 437], "q = (1/2, 1/2, 0)": [47, 49, 53, 56, 56, 67, 70, 75, 77, 77, 82, 85, 124, 127, 129, 136, 156, 158, 192, 193, 207, 210, 276, 277, 343, 344, 375, 380, 412, 456]}, "dispersion_cm-1": {"(ζ, 0, 0)": {"ζ = 0": [-39, 0, 0, 0, 40, 40, 51, 53, 60, 61, 66, 103, 110, 134, 135, 141, 142, 172, 186, 213, 214, 229, 240, 243, 258, 361, 365, 389, 406, 431], "ζ = 1/2*": [47, 49, 53, 55, 56, 65, 72, 75, 76, 78, 83, 85, 124, 127, 129, 136, 155, 158, 192, 193, 207, 210, 276, 277, 343, 344, 375, 380, 411, 456], "ζ = 1": [-18, 25, 27, 33, 35, 38, 44, 54, 64, 67, 84, 103, 108, 108, 115, 130, 141, 146, 172, 188, 203, 213, 246, 253, 269, 309, 367, 384, 446, 450]}, "(0, ζ, 0)": {"ζ = 0": [-39, 0, 0, 0, 40, 40, 49, 51, 60, 61, 66, 103, 107, 119, 134, 135, 141, 142, 172, 186, 213, 214, 243, 258, 263, 311, 361, 389, 431, 460], "ζ = 1/2*": [-26, 10, 17, 27, 38, 39, 46, 53, 63, 63, 72, 103, 108, 114, 126, 132, 142, 144, 172, 187, 208, 214, 245, 255, 267, 310, 364, 387, 436, 457], "ζ = 1": [-18, 25, 27, 33, 35, 38, 44, 54, 64, 67, 84, 103, 108, 108, 115, 130, 141, 146, 172, 188, 203, 213, 246, 253, 269, 309, 367, 384, 446, 450]}, "(0, 0, ζ)": {"ζ = 0": [0, 0, 0, 40, 40, 49, 51, 60, 60, 66, 103, 107, 110, 116, 134, 135, 142, 143, 172, 186, 213, 214, 240, 243, 258, 263, 389, 400, 406, 431], "ζ = 1/8*": [-4, 13, 18, 41, 43, 49, 51, 52, 66, 68, 102, 109, 110, 123, 134, 136, 142, 144, 169, 186, 210, 212, 241, 243, 260, 264, 390, 401, 406, 429], "ζ = 1/4*": [9, 24, 34, 42, 45, 49, 50, 50, 67, 70, 102, 111, 114, 132, 139, 140, 143, 150, 165, 187, 200, 210, 242, 243, 263, 267, 392, 402, 406, 423], "ζ = 1/2": [28, 28, 40, 40, 48, 48, 53, 53, 65, 65, 106, 106, 130, 130, 137, 137, 162, 162, 175, 175, 199, 199, 242, 242, 268, 268, 402, 402, 408, 408]}}, "density_of_states": {"bin_width_cm-1": 25, "percent_of_modes": [1, 13, 15, 8, 9, 9, 5, 4, 6, 4, 6, 2, 1, 2, 1, 6, 3, 3, 0], "percent_imaginary": 0.1}, "mean_frequency_cm-1": null, "zero_point_energy_meV_per_atom": null, "vibrational_entropy_J_per_K_mol_atoms": null, "isochoric_heat_capacity_J_per_K_mol_atoms": null}, "ground_state": {"method": "r²SCAN+rVV10", "program": "our DFT code", "energy_above_hull_meV_per_atom": 106, "magnetic_order": "none"}, "notes_on_the_results": {"notes": ["There are imaginary modes at 2 of the 6 wavevectors that were calculated. The lowest calculated mode is 39i cm⁻¹ at Γ. It has 82% of its kinetic energy on F and 17% on In. F moves furthest. So the crystal would distort at 0 K, unless zero-point motion prevents it. Heat can make such a structure stable, which harmonic phonons can't show.", "The sums over the modes don't count as values, since they need every mode to be real. With every imaginary mode, which is 0.1% of all, taken as a real one of the same size, the sums over the zone give a mean frequency of 170 cm⁻¹, a zero-point energy of 31.6 meV per atom, and at 298 K an entropy of 37.9 and a heat capacity of 23.1 J/(K·mol of atoms)."]}, "run_times": {"this_property": ["Our DFT code, r²SCAN+rVV10 single point, 43 runs: from 6 s (10 atoms, 192 k-points) to 36 s (20 atoms, 96 k-points) on 16 vCPUs, summing to 15 min.", "Our DFT code, r²SCAN DFPT permittivity and Born charges with their ground state (10 atoms, 120 k-points, 420-point k-mesh for the density and further k-points of its own for the field's response): 40 s on 16 vCPUs (AMD EPYC).", "phonopy, phonon spectrum and thermal properties from given force constants (10 atoms): 3 s on 4 vCPUs (AMD EPYC).", "phonopy, phonon density of states from given force constants (10 atoms): 3 s on 4 vCPUs (AMD EPYC).", "phonopy, phonon dispersion from given force constants (10 atoms): 2 s on 4 vCPUs (AMD EPYC).", "Together these used 4.1 vCPU-hours."]}}